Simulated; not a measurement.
{"formula": "NaSeH", "space_group": "R3m", "property": "band gap", "method": {"name": "HSE06, without phonons or spin–orbit coupling, but for the values that name the coupling", "program": "dft", "known_error": "In our tests on 150 semiconductors to which it gave 1 to 4 eV, HSE06 missed the measured gap by 0.3 eV on average, and was up to about 1 eV too narrow in ionic ones."}, "notes": ["The change that spin–orbit coupling makes to the gap is from HSE06 made self-consistent with it.", "In our tests on 16 gaps under 4 eV, HSE06 with the coupling was 0.2 eV narrower than measured on average, and it can be 1 eV narrower in an ionic crystal."], "structure": {"cell": {"a": 4.633, "c": 9.366}, "sites": [["Na", "3a", 0, 0, 0], ["H", "3a", 0, 0, 0.3517], ["Se", "3a", 0, 0, 0.5087]], "relaxed_in": "r²SCAN", "starting_structure": "a calculated one from the Alexandria database"}, "values": {"band_gap_eV": 3.54, "gap_type": "direct", "valence_top_at": "Γ", "conduction_bottom_at": "Γ", "least_direct_gap_eV": 3.54, "band_gap_with_spin_orbit_eV": 3.41, "least_direct_gap_with_spin_orbit_eV": 3.41}, "ground_state": {"method": "r²SCAN", "program": "dft", "energy_above_hull_meV_per_atom": 0, "band_gap_eV": 3.18, "magnetic_order": "none"}, "run_times": {"this_property": ["HSE06 single point with band energies (3 atoms, 80 k-points, bands at 2 k-points): 7 s on 16 vCPUs (Intel Xeon).", "r²SCAN+SOC single point with band energies (3 atoms, 5×5×5 k-mesh, with a search for the band edges over many further k-points): 4 s on 4 vCPUs (AMD EPYC).", "HSE06+SOC single point (3 atoms, 80 k-points): 11 s on 16 vCPUs (Intel Xeon).", "Together these used 5.1 vCPU-minutes."]}}